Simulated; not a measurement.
{"formula": "HfNbZn6", "space_group": "P4/mmm", "property": "optical response and colour of a metal", "method": {"name": "r²SCAN", "program": "dft", "known_error": "In our tests on 21 metals, its reflectance near 633 nm missed the measured one by 4 percentage points in the median, but by 19 to 28 in copper, TiN and AuAl₂, and in an earlier test by 38 in VN."}, "notes": ["The spectrum is that of independent particles, without local fields or spin–orbit coupling. The free electrons' damping isn't calculated, but taken as 0.1 eV. The transitions between bands are smeared by 0.1 eV, and their lifetimes, which would smooth peaks and dips, are left out.", "A reflectance is a flat surface's at normal incidence, and the colour is that of its mirror reflection in daylight. They and ε are means over polarisations. The film is free-standing and has that mean ε, and the sunlight is AM1.5G. The sphere is far smaller than the wavelength, and a value for a range is a mean over photon energy. The dip is the lowest clear local minimum from 390 to 750 nm, and its place is only rough.", "The lowest plasmon is taken as the first energy at which ε₁ rises through zero with an ε₂ under 2, or under 5 if that zero is sharp. The strongest peak of energy loss can lie far higher. Over 8 eV ε₁ often grazes zero, so the plasmon can be many eV wide, and another zero could have counted. Its energy hasn't been tested against measurement."], "structure": {"cell": {"a": 3.951, "c": 7.894}, "sites": [["Hf", "1a", 0, 0, 0], ["Nb", "1b", 0, 0, 0.5], ["Zn", "1c", 0.5, 0.5, 0], ["Zn", "1d", 0.5, 0.5, 0.5], ["Zn", "4i", 0, 0.5, 0.2564]], "relaxed_in": "r²SCAN", "starting_structure": "a calculated one from the Alexandria database"}, "values": {"unscreened_plasma_energy_of_free_electrons_eV": 4.21, "least_unscreened_plasma_energy_over_polarisations_eV": 3.83, "polarisation_of_plasmon_and_onset": "across c", "lowest_plasmon_eV": 14.88, "interband_onset_eV": null, "reflectance_percent": {"450 nm": 42, "550 nm": 39, "633 nm": 46, "650 nm": 48}, "permittivity_at_633_nm": {"ε1": -0.28, "ε2": 12}, "dip_in_reflectance": {"wavelength_nm": 540, "reflectance_percent": 39}, "interband_ε2": {"0.5 eV": 42, "0.75 eV": 25, "1 eV": 24, "1.25 eV": 25, "1.5 eV": 21, "2 eV": 12, "3 eV": 13, "5 eV": 14}, "plasmonic_quality_−ε1/ε2_at_633_nm": 0.02, "colour_CIELAB": {"L*": 70, "a*": 4, "b*": -2, "C*": 5}, "sunlight_absorbed_by_an_opaque_piece_percent": 47, "daylight_through_a_10_nm_film_percent": 37, "width_of_hyperbolic_range_eV": 0.0, "absorption_of_a_small_sphere_in_water_um2_per_um3": {"400 to 700 nm": 16, "700 to 1350 nm": 6.7}, "mean_interband_ε2_from_800_to_2500_nm": 26}, "ground_state": {"method": "r²SCAN", "program": "dft", "energy_above_hull_meV_per_atom": 15, "magnetic_order": "none"}, "notes_on_the_results": {"notes": ["The free electrons' plasma energy is 4.21 eV (4.4 across c and 3.8 along c). The plasmon is given for light polarised across c, where the crystal conducts best. That polarisation's ε₁ first rises through zero at 1.98 eV, but with an ε₂ of 11 that is too damped to count as a plasmon. The lowest zero that is sharp, or has little loss, is the plasmon at 14.88 eV.", "Up to 8 eV, the mean ε₂ of the transitions between bands has local peaks of 14 at 3.2 eV and 15 at 5.3 eV. For light polarised across c, the ε₂ of the transitions between bands is already over 1 at 0.3 eV, the lowest energy that is looked at, so no onset is given. A clear window, in which it stays under 1 just above the plasmon, is looked for only where the plasmon lies under 5 eV.", "At 633 nm, depending on the polarisation, it reflects 45% across c and 48% along c, a contrast of 3 points.", "Between 0.5 and 5 eV, a small sphere of it in water absorbs with its most prominent peak at 3.64 eV, where its cross-section for each volume is 33 μm² per μm³ and ε is 0.84 + 8.4i for the polarisation that absorbs most. The sphere's plasmon needs ε₁ near −3.5 and a small ε₂.", "From 1.00 eV to 1.32 eV, ε₁ is negative for one polarisation and positive for another, and that is the widest of several such stretches. But to count as hyperbolic it has to be larger in size than ε₂ in both, and no such range is 0.05 eV wide. Within that stretch it comes nearest at 1.20 eV, where ε is −2.1 + 25i across c and 0.62 + 28i along c."]}, "run_times": {"this_property": ["r²SCAN single point with independent-particle optics (8 atoms, 486 k-points, 106 bands, k·p interpolation between the k-points): 80 s on 4 vCPUs (AMD EPYC)."]}}